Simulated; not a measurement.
{"formula": "NbVFe2Sb2", "space_group": "Pm", "property": "electric field gradients and quadrupole couplings", "method": {"name": "r²SCAN", "program": "dft", "known_error": "In our tests on 74 crystals, none a known magnet or with a U, 83 quadrupole couplings lay typically 10% from the measured ones, but small ones can be far off, and in four salts with nearly degenerate d orbitals Fe's Mössbauer splittings were mostly 1.6 to 3 times too large."}, "notes": ["The gradients are for atoms at rest. Vzz is the tensor's principal value of largest size. A coupling is the size of eQVzz/h, for the isotope's tabulated quadrupole moment Q (Stone, IAEA, INDC(NDS)-0833, 2021). A site's number counts its element's sites in the structure's order.", "Spin–orbit coupling is left out, which can move the gradients at and beside Sb. In our tests it moved some heavy elements' by next to nothing, and Bi's in Bi₂Se₃ by over half.", "The gradients are those of the magnetic state, whose order, uneven filling of the orbitals or slight distortion can give a site a gradient or an asymmetry that the structure's symmetry forbids. Where it makes a site's atoms differ, the largest is given. An NQR line leaves out the hyperfine field of that order, which would split it.", "The remaining notes are on the crystal's structure and ground state.", "r²SCAN puts the magnetic metals Cr, Fe and Co too low in energy beside many of their compounds, so one that has been made can seem unstable, most of all where that element is among its competing phases.", "r²SCAN can give a metal moments that are too large, or that the real one lacks, and can choose the wrong order."], "caution": "Some of these results are doubtful; see the notes after them.", "values": {"sites": {"Nb1": {"Vzz_1e21_V_per_m2": -0.9, "asymmetry": 0.7, "isotope": "93Nb", "quadrupole_coupling_size_MHz": 6.97, "highest_NQR_line_MHz": 1.11}, "Nb2": {"Vzz_1e21_V_per_m2": 0.78, "asymmetry": 0.36, "isotope": "93Nb", "quadrupole_coupling_size_MHz": 6.06, "highest_NQR_line_MHz": 0.998}, "Nb3": {"Vzz_1e21_V_per_m2": -0.68, "asymmetry": 0.84, "isotope": "93Nb", "quadrupole_coupling_size_MHz": 5.29, "highest_NQR_line_MHz": 0.828}, "Nb4": {"Vzz_1e21_V_per_m2": -0.91, "asymmetry": 0.37, "isotope": "93Nb", "quadrupole_coupling_size_MHz": 7.02, "highest_NQR_line_MHz": 1.16}, "V1": {"Vzz_1e21_V_per_m2": -0.24, "asymmetry": 0.4, "isotope": "51V", "quadrupole_coupling_size_MHz": 0.303, "highest_NQR_line_MHz": 0.064}, "V2": {"Vzz_1e21_V_per_m2": 0.43, "asymmetry": 0.2, "isotope": "51V", "quadrupole_coupling_size_MHz": 0.54, "highest_NQR_line_MHz": 0.115}, "V3": {"Vzz_1e21_V_per_m2": -0.3, "asymmetry": 0.65, "isotope": "51V", "quadrupole_coupling_size_MHz": 0.38, "highest_NQR_line_MHz": 0.078}, "V4": {"Vzz_1e21_V_per_m2": -0.29, "asymmetry": 0.79, "isotope": "51V", "quadrupole_coupling_size_MHz": 0.364, "highest_NQR_line_MHz": 0.073}, "Fe1": {"Vzz_1e21_V_per_m2": 1.92, "asymmetry": 0.04}, "Fe2": {"Vzz_1e21_V_per_m2": -1.93, "asymmetry": 0.9}, "Fe3": {"Vzz_1e21_V_per_m2": -2.06, "asymmetry": 0.08}, "Fe4": {"Vzz_1e21_V_per_m2": -1.98, "asymmetry": 0.91}, "Fe5": {"Vzz_1e21_V_per_m2": 2.12, "asymmetry": 0.82}, "Fe6": {"Vzz_1e21_V_per_m2": 1.89, "asymmetry": 0.05}, "Fe7": {"Vzz_1e21_V_per_m2": -0.18, "asymmetry": 0.68}, "Fe8": {"Vzz_1e21_V_per_m2": 1.97, "asymmetry": 0.13}, "Sb1": {"Vzz_1e21_V_per_m2": -3.81, "asymmetry": 0.1, "Vzz_axis": "at 55° to its shortest bond (to Fe)", "isotope": "121Sb", "quadrupole_coupling_size_MHz": 50.1, "highest_NQR_line_MHz": 15.0}, "Sb2": {"Vzz_1e21_V_per_m2": -3.28, "asymmetry": 0.89, "Vzz_axis": "at 30° to its shortest bond (to Fe)", "isotope": "121Sb", "quadrupole_coupling_size_MHz": 43.0, "highest_NQR_line_MHz": 11.6}, "Sb3": {"Vzz_1e21_V_per_m2": -1.81, "asymmetry": 0.91, "Vzz_axis": "at 55° to its shortest bond (to Fe)", "isotope": "121Sb", "quadrupole_coupling_size_MHz": 23.7, "highest_NQR_line_MHz": 6.36}, "Sb4": {"Vzz_1e21_V_per_m2": -2.83, "asymmetry": 0.17, "Vzz_axis": "towards a neighbouring Fe", "isotope": "121Sb", "quadrupole_coupling_size_MHz": 37.1, "highest_NQR_line_MHz": 11.1}, "Sb5": {"Vzz_1e21_V_per_m2": -3.06, "asymmetry": 0.51, "Vzz_axis": "along b", "isotope": "121Sb", "quadrupole_coupling_size_MHz": 40.1, "highest_NQR_line_MHz": 11.5}, "Sb6": {"Vzz_1e21_V_per_m2": 3.14, "asymmetry": 0.26, "Vzz_axis": "at 82° to its shortest bond (to Fe)", "isotope": "121Sb", "quadrupole_coupling_size_MHz": 41.3, "highest_NQR_line_MHz": 12.2}, "Sb7": {"Vzz_1e21_V_per_m2": 3.6, "asymmetry": 0.23, "Vzz_axis": "at 53° to its shortest bond (to Fe)", "isotope": "121Sb", "quadrupole_coupling_size_MHz": 47.2, "highest_NQR_line_MHz": 14.0}, "Sb8": {"Vzz_1e21_V_per_m2": -2.64, "asymmetry": 0.37, "Vzz_axis": "towards a neighbouring Fe", "isotope": "121Sb", "quadrupole_coupling_size_MHz": 34.6, "highest_NQR_line_MHz": 10.1}}}, "structure": {"cell": {"a": 8.298, "b": 4.152, "c": 12.445, "beta": 109.44}, "sites": [["Nb", "1a", 0, 0, 0], ["Nb", "1a", 0.2499, 0, 0.4994], ["Nb", "1a", 0.5014, 0, 0.0008], ["Nb", "1b", 0.1251, 0.5, 0.749], ["V", "1a", 0.7513, 0, 0.501], ["V", "1b", 0.3755, 0.5, 0.2513], ["V", "1b", 0.6275, 0.5, 0.7514], ["V", "1b", 0.8759, 0.5, 0.2503], ["Fe", "1a", 0.0593, 0, 0.6229], ["Fe", "1a", 0.3148, 0, 0.1278], ["Fe", "1a", 0.5667, 0, 0.6257], ["Fe", "1a", 0.8141, 0, 0.1284], ["Fe", "1b", 0.1878, 0.5, 0.3728], ["Fe", "1b", 0.4409, 0.5, 0.874], ["Fe", "1b", 0.687, 0.5, 0.3753], ["Fe", "1b", 0.9341, 0.5, 0.8739], ["Sb", "1a", 0.1257, 0, 0.2501], ["Sb", "1a", 0.3794, 0, 0.7493], ["Sb", "1a", 0.6263, 0, 0.2529], ["Sb", "1a", 0.8719, 0, 0.7485], ["Sb", "1b", 0.2517, 0.5, 0.0021], ["Sb", "1b", 0.5039, 0.5, 0.5009], ["Sb", "1b", 0.7511, 0.5, 0.0017], ["Sb", "1b", 0.9958, 0.5, 0.4972]], "relaxed_in": "r²SCAN", "starting_structure": "a calculated one from the Open Quantum Materials Database"}, "ground_state": {"method": "r²SCAN", "program": "dft", "energy_above_hull_meV_per_atom": 53, "magnetic_order": "ferrimagnetic", "kind_of_order_is_decided_in_this_method": false}, "notes_on_the_results": {"notes": ["By Löwdin's projections, Sb1's p orbital along the axis of Vzz holds 1.24 electrons, and the two across it 1.25 each on average; Sb2's p orbital along the axis of Vzz holds 1.23 electrons, and the two across it 1.23 each on average; Sb7's p orbital along the axis of Vzz holds 1.24 electrons, and the two across it 1.22 each on average. These counts move charge from anions to cations, so they compare only between sites with like neighbours, and to about 0.03 electron. In our tests an imbalance of under 0.2 electron followed the gradient poorly.", "At Nb1, Nb2, Nb3, Nb4, V1, V2, V3, V4, Fe1, Fe2, Fe3, Fe4, Fe5, Fe6, Fe7 and Fe8, a coarser mesh of k-points may change the gradient by up to a quarter, or by 0.04 × 10²¹ V/m² where it is small.", "Where the asymmetry is near 1, Vzz's sign and axis say little.", "The remaining notes are on the crystal's structure and ground state.", "The ground state's bands, in r²SCAN, touch or overlap only slightly, and that functional can close a real gap."]}, "run_times": {"this_property": ["r²SCAN single point with electric field gradients, 2 runs (24 atoms, spin-polarised): 9.2 min (240 k-points) and 26 min (480 k-points) on 16 vCPUs (AMD EPYC).", "r²SCAN single point (24 atoms, 240 k-points, spin-polarised): 9.1 min on 16 vCPUs (AMD EPYC).", "Together these used 12 vCPU-hours."]}}